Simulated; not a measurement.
{"formula": "BaSn2F11", "space_group": "Cmmm", "property": "band gap", "method": {"name": "HSE06, without phonons or spin–orbit coupling, but for the values that name the coupling", "program": "dft", "known_error": "We have no test on such magnets, and in our tests on 44 magnetic insulators of 3d metals HSE06 missed the measured gap by 0.7 eV on average."}, "notes": ["That is with the moments along c, and is only an estimate, since a magnet's band edges may be other states in the two methods.", "Coordinates of k are in the reciprocal axes of the conventional cell.", "The remaining notes are on the crystal's structure and ground state.", "r²SCAN can choose the wrong magnetic order, or give one to a crystal that really has none."], "caution": "The crystal's structure or ground state is in some doubt; see the notes after the results.", "values": {"band_gap_eV": 4.41, "gap_type": "direct", "valence_top_at": "zone-boundary point k = (0, 1, 0)", "conduction_bottom_at": "zone-boundary point k = (0, 1, 0)", "least_direct_gap_eV": 4.41, "band_gap_with_spin_orbit_eV": 4.41}, "structure": {"cell": {"a": 7.845, "b": 11.577, "c": 5.826}, "sites": [["Ba", "2a", 0, 0, 0], ["Sn", "4f", 0.25, 0.25, 0.5], ["F", "2c", 0.5, 0, 0.5], ["F", "4j", 0, 0.3054, 0.5], ["F", "16r", 0.1906, 0.1382, 0.2654]], "relaxed_in": "r²SCAN", "starting_structure": "a calculated one from the Alexandria database"}, "ground_state": {"method": "r²SCAN", "program": "dft", "energy_above_hull_meV_per_atom": 51, "band_gap_eV": 2.37, "band_gap_with_spin_orbit_eV": 2.37, "magnetic_order": "ferromagnetic", "kind_of_order_is_decided_in_this_method": false}, "notes_on_the_results": {"notes": ["Both edges belong to the minority spin.", "Spin–orbit coupling doesn't change the gap in r²SCAN on this structure, and so is taken not to change HSE06's.", "The remaining notes are on the crystal's structure and ground state.", "The crystal's relaxation moved far from the starting structure.", "The crystal's relaxation began in space group Ibam with 28 atoms in the primitive cell, and ended within 0.03 Å of the higher symmetry of space group Cmmm.", "The magnetic order is undecided, since the lowest states are too close to rank with confidence."]}, "run_times": {"this_property": ["HSE06 single point with band energies (14 atoms, 36 k-points, bands at 5 k-points, spin-polarised): 25 s on 16 vCPUs (AMD EPYC)."]}}